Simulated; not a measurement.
{"formula": "YAg2In", "space_group": "P6_3/mmc", "property": "orbital make-up of the electronic states", "method": {"name": "r²SCAN, with Löwdin's projections of the states", "program": "our DFT code", "known_error": "In our tests on 61 crystals, our DFT code and VASP agreed within 0.05 eV on a centre and 1 point on a share nine times in ten, but another choice of orbitals often changes a share by 10 to 60% of itself, and typically moves a centre by 0.1 eV, or by 0.3 for an early metal's d and 0.7 for a metal's p."}, "notes": ["Our DFT code projects the states on free atoms' orbitals, made orthogonal by Löwdin's method, and our own script averages over energy, so counts and shares are approximate.", "A shell's centre is the mean energy of the middle 80% of its filled states, over all its element's atoms, and its marks are the means around their 10% and 90% points. Its count includes its share of the bonds, so a formally empty shell has one too.", "Energies are from the Fermi level, and states are counted down to −12 eV, or −17 for Y 4d, In 5s and In 5p. A shell may have gaps between its marks, so its centre is a mean and needn't be a level. Weight in a distant band can pull a mark far out, and the centre too.", "Densities of states are of both spins, and are converged to about 5%, except beside narrow peaks and in dips. Those at the Fermi level are averaged over about 0.1 eV, so beside a steep edge they take in its tail.", "The rest of the states lies in shells that aren't named, such as most elements' outer s, or in no orbital, as between the atoms. Most metals' empty p shells aren't projected on, so their neighbours' counts and shares take in part of that weight.", "The d shell of Y is wide enough to take in part of the neighbours' states, so its weight in the filled states and at the Fermi level can be too high.", "These states are calculated without spin–orbit coupling, which would split In 5p."], "structure": {"cell": {"a": 4.753, "c": 8.966}, "sites": [["Y", "2c", "1/3", "2/3", 0.25], ["Ag", "4f", "1/3", "2/3", 0.5911], ["In", "2a", 0, 0, 0]], "relaxed_in": "r²SCAN", "starting_structure": "a calculated one from the Open Quantum Materials Database"}, "values": {"filled_shells": {"Y 4d": {"electrons_per_atom": 2.1, "centre_eV": -2.22, "lower_mark_eV": -6.1, "upper_mark_eV": -0.2}, "Ag 4d": {"electrons_per_atom": 9.7, "centre_eV": -5.29, "lower_mark_eV": -6.0, "upper_mark_eV": -4.4}, "In 5s": {"electrons_per_atom": 1.3, "centre_eV": -5.95, "lower_mark_eV": -7.7, "upper_mark_eV": -2.1}, "In 5p": {"electrons_per_atom": 2.6, "centre_eV": -2.4, "lower_mark_eV": -5.8, "upper_mark_eV": -0.4}}, "states_at_the_fermi_level_per_eV_per_atom": 0.57, "mean_states_per_eV_per_atom_in_ranges_from_the_fermi_level": {"−1.5 to 0 eV": 0.48, "−0.3 to 0 eV": 0.54, "0 to 0.3 eV": 0.54, "0 to 1.5 eV": 0.33}, "shares_at_the_fermi_level_percent": {"Y 4d": 51, "In 5p": 27, "Ag 4d": 6, "In 5s": 1, "the rest": 15}, "states_at_the_fermi_level_per_eV_per_atom_of_its_element": {"Y 4d": 1.15, "Ag 4d": 0.07, "In 5s": 0.025, "In 5p": 0.62}}, "ground_state": {"method": "r²SCAN", "program": "our DFT code", "energy_above_hull_meV_per_atom": 38, "magnetic_order": "none"}, "notes_on_the_results": {"notes": ["Within 1.5 eV of the Fermi level the density of states, per eV and atom and averaged over about 0.1 eV, is highest (0.60) at +0.05 eV. It stays above half of that from −2.18 to +0.78 eV, which reaches beyond those 1.5 eV. Within 1.5 eV of the Fermi level it is lowest (0.18) at +1.30 eV.", "The remaining notes are on the crystal's structure and ground state.", "The crystal lies 38 meV per atom above another structure of this formula, a measured one (COD 1509655) in space group Fm-3m."]}, "run_times": {"this_property": ["Our DFT code, r²SCAN single point with density of states (8 atoms, 324 k-points, 2,048-point k-mesh for the density of states): 43 s on 4 vCPUs (AMD EPYC)."]}}